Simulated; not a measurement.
{"material": "amorphous B₆₉H₂₅Si₆ at 1.876 g/cm³", "family": "covalent amorphous films", "design": {"base": "B", "second": "H", "second_percent": 25, "third": "Si", "third_percent": 6, "fourth": null, "fourth_percent": 0, "packing": 87}, "nominal_atomic_percent": {"B": 69.0, "H": 25.0, "Si": 6.0}, "method": "Learned potentials (NEPs) cooled 6 melts of about 120 atoms (starting temperature 2100 to 2700 K) at 4.7 to 20 K/ps, at the design's density. Of several coolings of each, the amorphous one of lowest energy was annealed by the learned potential PET-MAD. The amorphous ones were 6 from NEP89. r²SCAN+rVV10 then relaxed each glass's atoms at 0 K. Springs hindered gas molecules from forming while it was hot, and where there is Si they also hinder any O from bonding to C or H. The density is an input. So fast a quench leaves far more dangling bonds than a real film has, and the composition may really crystallise or unmix. VASP then calculated the cells in r²SCAN+rVV10 at one k-point, without spin. A cell counts as relaxed if no force is over 0.15 eV/Å. A learned potential proposes how the ions follow a strain or a field, and directions in which it slides are pinned. That can leave one cell's modulus a fifth too high. The moduli are Voigt's averages, an upper bound. Neighbours are counted within 0.4 Å of the sum of their covalent radii but not across four-membered rings, and their means are over the atoms other than hydrogen. The mean bond length averages each kind of bond's median, and leaves out bonds to hydrogen. The formation energy is from the elements' crystals and molecules, whose runs had their own cutoff and k-meshes, with no correction. The electrons' responses are plain r²SCAN's. The spectrum is of independent electrons on a finer mesh, with the empty bands raised by HSE06's shift. The index is at 633 nm, from ε∞ in a finite field, with that spectrum's dispersion. A defect's absorption can pull a cell's index below √ε∞.", "check_against_measurements": {"summary": "Against measurements on deposited films, at their measured densities, this method's mean error, and its root-mean-square error in a change, were: Young's modulus 15% high and 31% (9 cases, and 4 with no value); index 31% high and 76% (10 cases, and 7 with no value); dielectric constant κ 4% low and 23% (13 cases, and 1 with no value). Over amorphous materials of all sorts, they were 1% high and 2% for 50 bond lengths, and 1% high and 13% for 53 coordination numbers. The index did no better than predicting no change. No formation energy or thermal conductivity was compared.", "properties": {"Young's modulus": {"bar": "missed, with an error in a change of 31%, against a bar of 22% and 143% for predicting no change", "least_change_taken_as_resolved": "37%"}, "dielectric constant κ": {"bar": "missed, with an error in a change of 23%, against a bar of 15% and 40% for predicting no change", "least_change_taken_as_resolved": "27%"}, "mean bond length": {"bar": "missed, with an error in a change of 2.7% among films, against a bar of 2% and 22% for predicting no change", "least_change_taken_as_resolved": "4%"}, "mean coordination number": {"bar": "missed, with an error in a change of 13% (15% among films), against a bar of 10% and 69% for predicting no change", "least_change_taken_as_resolved": "17%"}}, "failed": {"refractive index": "an error in a change of 76%, against a bar of 3.5% and 18% for predicting no change"}}, "caution": "Some of these results are doubtful; see the notes after them.", "density_g_per_cm3": {"mean": 1.876, "standard_error": 0.0, "cells": 6}, "youngs_modulus_gpa": {"mean": 147.925, "standard_error": 3.232, "cells": 4}, "refractive_index": {"mean": 2.83, "standard_error": 0.115, "cells": 3}, "static_dielectric_constant": {"mean": 11.457, "standard_error": 1.267, "cells": 2}, "mean_coordination": {"mean": 5.814, "standard_error": 0.024, "cells": 6}, "mean_bond_length_angstrom": {"mean": 1.812, "standard_error": 0.005, "cells": 6}, "formation_energy_ev_per_atom": {"mean": 0.116, "standard_error": 0.011, "cells": 6}, "pressure_gpa": {"mean": 1.07, "standard_error": 0.55, "cells": 6}, "reuss_lower_bound_on_youngs_modulus_gpa": 126.074, "neighbours": {"B": {"B": {"number": 5.27, "median_distance_angstrom": 1.784}, "H": {"number": 0.375, "median_distance_angstrom": 1.189}, "Si": {"number": 0.306, "median_distance_angstrom": 2.039}}, "H": {"B": {"number": 1.033, "median_distance_angstrom": 1.189}, "Si": {"number": 0.111, "median_distance_angstrom": 1.691}}, "Si": {"B": {"number": 3.535, "median_distance_angstrom": 2.039}, "H": {"number": 0.465, "median_distance_angstrom": 1.691}, "Si": {"number": 0.233, "median_distance_angstrom": 2.357}}}, "notes_on_the_results": {"remarks": ["Cell 2 gave no ions' response. The learned potential, which proposes the ions' moves, kept sliding into other minima.", "Cell 2 gave no elastic constants. The learned potential, which proposes the ions' moves, kept sliding into other minima.", "Cell 3 gave no response to a field. Its gap in r²SCAN is under 0.25 eV, which is too narrow for a finite field.", "Cell 5 gave no elastic constants. The learned potential, which proposes the ions' moves, kept sliding into other minima.", "Cell 1's response to a field is kept, but is doubtful. Its gap in r²SCAN is under 0.25 eV on the spectrum's finer mesh, and defect levels often inflate such a cell's ε∞, which here is 9.8.", "Where a cell's gap on that mesh is over 0.25 eV, ε∞ is 7.9, 8.7.", "HSE06's highest filled and lowest empty levels at Γ, which may be a defect's, lie 0.83, 1.16, 0.72, 1.04 eV apart in the cells. It puts the six levels on each side of the gap 0.56 eV further apart, on average, than r²SCAN does.", "The cells' own indices are 2.618, 2.842, 3.023.", "These cells' mean spectrum absorbs at the index's wavelength (α is about 100,000 cm⁻¹), so that figure is the real part."]}, "run_times": ["melt and quenches on learned NEPs in LAMMPS, and an anneal on PET-MAD-S 1.6, 6 runs (119 to 122 atoms): 7,757 to 9,946 s each on 4 vCPUs (AMD EPYC).", "r²SCAN+rVV10 relaxation in VASP, 6 runs (119 to 122 atoms): 357 to 863 s each on 16 vCPUs (AMD EPYC, Intel Xeon).", "r²SCAN response to a field in VASP, 3 runs (119 to 122 atoms): 825 to 1,260 s each on 16 vCPUs (AMD EPYC).", "r²SCAN+rVV10 force constants in VASP, 2 runs (119 to 122 atoms): 350 to 499 s each on 16 vCPUs (AMD EPYC, Intel Xeon).", "r²SCAN+rVV10 elastic constants in VASP, 4 runs (119 to 122 atoms): 706 to 1,082 s each on 16 vCPUs (AMD EPYC, Intel Xeon).", "HSE06 levels in VASP, 4 runs (119 to 122 atoms): 48 to 148 s each on 16 vCPUs (AMD EPYC, Intel Xeon).", "r²SCAN optical spectrum in VASP, 4 runs (119 to 122 atoms): 239 to 310 s each on 16 vCPUs (AMD EPYC).", "r²SCAN+rVV10 force constants in VASP, with no result: 254 s on 16 vCPUs (Intel Xeon).", "r²SCAN+rVV10 elastic constants in VASP, with no result, 2 runs: 479 to 791 s each on 16 vCPUs (AMD EPYC).", "r²SCAN response to a field in VASP, with no result: 54 s on 16 vCPUs (Intel Xeon)."]}